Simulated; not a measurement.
{"material": "amorphous SiO₂/largely crystalline HfO₂ with an oxide layer of 75% Ba and 25% Tb", "family": "dipole layers between amorphous silica and largely crystalline hafnia", "design": {"dopant": "Tb", "codopant": "Ba", "share": 75}, "added_cations_1e14_per_cm2": {"Ba": 5.44, "Tb": 1.81}, "method": "Learned potentials made this structure. NEP89 quenched the two films, and PET-MAD relaxed them, and then, with every mass set to 25 u, melted the middle of the stack at 5000 K, held it at 3200 K for 4.5 ps, cooled it to 1400 K in 9 ps and then to 100 K, and relaxed it. r²SCAN in our DFT code at 500 eV (PAW, Γ point, dipole correction) then relaxed it for up to 12 steps, towards 0.12 eV/Å. Atoms tagged 0 stayed where the potentials put them, and those tagged 2 moved as one body. The undoped stacks' and crystalline oxides' values were calculated beforehand in our DFT code, with the same PAW files. A threshold shift is the vacuum step of a blank, which is the same stack with a layer of HfO₂, less this stack's. The learned potential is poor for open 4f shells, so it melted Y in place of Tb, and only the DFT relaxation tells the two apart. There Tb is trivalent, with its 4f electrons held in the core, so their levels are left out of the gap.", "check_against_measurements": "This method missed its check: for six elements, differences between mean shifts were 0.32 V off, where 0.25 was allowed and predicting no change gives 0.44. That supports a large change's direction, and not its size. The other quantities are unchecked. No measured shift was compared for Ba. No measured shift was compared for Tb.", "limits": "There is no silicon channel, gate metal or fixed charge, and the layer was put at the interface by hand. The potentials have no explicit long-range electrostatics. PET-MAD's energies favour large dipoles more than r²SCAN's do, so it probably exaggerates differences between layers. The slab's free faces can set its gap. The melt's height is fixed by an assumed volume for each oxide, which the added thickness mostly repeats.", "note": "This is one small glass. Its step scatters from glass to glass by 0.6 to 1.2 V, depending on the layer, so only the mean of many is a prediction. A state's shares are as our DFT code divides it among the atoms, and another division would give other shares.", "caution": "Some of these results are doubtful; see the notes after them.", "zero_of_the_shifts": "The blank only adds HfO₂ to HfO₂, which should shift nothing, yet its vacuum step lies 0.26 ± 0.05 V from that of the stack with no layer, for an unknown cause. So the zero of these shifts is unsure by about that much, and those from the blank were mostly more negative than the measured ones.", "threshold_shift_of_all_cells_V": {"mean": -1.059, "standard_error": 0.084, "cells": 127, "mean_from_the_stack_with_no_layer": -0.798}, "r2SCAN": {"vacuum_step_hafnia_less_silica_eV": -1.292, "slab_gap_eV": 3.809, "highest_filled_state_shares": {"O": 0.94, "Si": 0.01, "Hf": 0.0, "Ba": 0.03, "Tb": 0.02}, "lowest_empty_state_shares": {"O": 0.44, "Si": 0.0, "Hf": 0.49, "Ba": 0.03, "Tb": 0.04}, "threshold_shift_V": -0.348, "largest_force_left_eV_per_angstrom": 0.976, "dopants": {"Ba": {"effective_coordination_number": 5.56, "oxygen_bond_angstrom": 2.693, "share_of_its_oxygens_on_Si": 0.64, "share_of_its_oxygens_on_Hf": 0.32}, "Tb": {"effective_coordination_number": 4.75, "oxygen_bond_angstrom": 2.266, "share_of_its_oxygens_on_Si": 0.4, "share_of_its_oxygens_on_Hf": 0.5}}, "Si_O_Si_bridges": 43, "oxygens_on_one_Si": 10, "O_O_bonds": 0}, "HSE06_on_that_structure": {"vacuum_step_hafnia_less_silica_eV": -1.443, "slab_gap_eV": 4.787}, "structure_from_the_learned_potentials": {"cell_angstrom": [10.5, 10.5, 29.0], "elements": "O O Si O Si O Si O O O O Si O Si O O Si O O O O O O Si O O O O Si O O O Si Si Si O O Si O O Si O Si O O Si Si O O Si O Si Si O Si Si O O O O O O O O O O O Si O O Si Si O O Hf Hf O O O Hf Hf O O O O Hf Hf O Hf O Hf Hf O O O O O O O Hf Hf O O O O O O O O O Hf Hf O O O Hf Hf O O Hf O Hf O O O O Hf O Hf Hf O Hf Hf O O O O O Hf O Hf O O O Ba Tb O O O O Ba Tb O O Ba Ba O Ba Ba O O", "tags": "00001100111011010101000000110000100001011011001110101111010001100100101011122122111212212221211121221111211112211212122221222111222112221212122111111111111111111", "positions_angstrom": [[2.664, 7.051, 7.22], [5.564, 3.476, 7.691], [6.219, 0.589, 6.721], [2.446, 10.055, 8.631], [3.699, 3.021, 11.625], [7.839, 9.662, 10.113], [6.163, 3.412, 6.19], [1.375, 8.033, 5.187], [7.45, 8.139, 12.46], [7.578, 7.005, 10.08], [9.741, 7.89, 11.217], [8.824, 4.387, 7.008], [4.804, 6.806, 12.091], [8.764, 2.218, 11.895], [7.292, 1.156, 7.833], [0.746, 5.585, 10.921], [5.41, 6.345, 5.697], [3.99, 7.135, 9.594], [6.736, 7.254, 5.388], [0.175, 10.312, 9.871], [0.376, 8.959, 7.438], [8.032, 5.595, 7.688], [9.531, 3.603, 8.249], [0.558, 3.048, 8.271], [3.46, 4.846, 8.269], [6.916, 9.828, 5.986], [4.497, 3.695, 12.813], [8.334, 1.751, 10.367], [0.179, 8.973, 5.84], [4.008, 6.889, 5.003], [3.392, 2.081, 8.291], [5.607, 4.732, 5.373], [0.764, 3.942, 11.053], [7.649, 8.38, 6.178], [3.836, 6.4, 8.147], [9.908, 4.815, 5.868], [5.872, 1.86, 5.724], [8.112, 8.305, 11.046], [5.21, 6.528, 7.296], [1.351, 7.979, 9.638], [9.391, 0.673, 14.367], [7.77, 8.082, 7.789], [3.904, 7.756, 11.143], [9.866, 6.613, 8.939], [9.162, 8.438, 5.541], [3.307, 0.58, 7.669], [8.303, 6.842, 8.632], [9.591, 1.059, 12.721], [8.012, 10.326, 14.514], [0.934, 4.253, 5.762], [3.625, 1.377, 11.496], [4.21, 3.451, 8.555], [7.389, 0.678, 9.568], [5.882, 0.85, 10.21], [0.978, 9.407, 8.874], [4.972, 0.37, 11.492], [0.987, 2.714, 5.141], [4.409, 3.532, 10.202], [1.383, 4.032, 7.292], [1.86, 5.415, 5.129], [4.829, 0.07, 7.417], [1.122, 3.093, 9.74], [9.863, 3.463, 11.677], [2.594, 0.757, 6.214], [7.766, 3.491, 6.209], [7.528, 2.741, 12.757], [0.278, 0.039, 5.333], [2.464, 6.873, 5.6], [4.448, 9.342, 11.195], [0.528, 1.597, 7.522], [0.231, 7.014, 10.244], [1.073, 1.298, 5.992], [5.977, 7.252, 16.672], [2.483, 7.813, 11.918], [8.782, 5.207, 19.845], [2.508, 8.745, 23.576], [1.037, 8.748, 22.183], [2.401, 3.551, 20.256], [9.008, 8.756, 21.976], [2.51, 1.743, 23.576], [8.97, 8.647, 19.799], [9.844, 10.483, 20.214], [7.767, 6.956, 20.175], [1.362, 10.496, 23.997], [10.202, 3.546, 20.363], [2.509, 5.241, 23.574], [10.425, 3.494, 22.461], [2.41, 7.049, 20.07], [7.762, 5.247, 23.56], [3.807, 6.994, 23.946], [5.172, 6.996, 22.471], [3.493, 1.727, 19.783], [3.806, 10.494, 23.951], [7.657, 3.457, 19.799], [2.238, 5.258, 18.19], [3.631, 7.006, 15.164], [9.008, 1.746, 21.978], [7.45, 5.355, 18.223], [1.04, 5.244, 22.178], [5.17, 10.495, 22.473], [3.578, 5.246, 19.919], [6.728, 3.196, 16.562], [4.924, 10.445, 20.273], [2.251, 2.116, 18.168], [3.754, 8.749, 21.99], [7.329, 8.886, 18.606], [10.247, 6.981, 20.327], [4.927, 3.626, 20.263], [9.017, 2.071, 15.15], [6.284, 8.746, 22.177], [5.173, 3.494, 22.47], [1.064, 3.584, 18.75], [10.167, 5.205, 18.299], [6.286, 1.744, 22.184], [9.996, 2.381, 18.078], [10.427, 6.996, 22.459], [3.494, 8.839, 19.925], [9.059, 6.999, 23.928], [6.616, 10.493, 23.995], [7.761, 8.747, 23.562], [9.012, 5.247, 21.975], [6.332, 7.062, 18.723], [1.362, 3.496, 23.997], [9.057, 10.498, 23.939], [3.758, 1.742, 21.99], [2.406, 10.441, 19.68], [3.96, 6.992, 16.992], [2.26, 8.025, 17.58], [7.764, 1.744, 23.566], [10.424, 10.498, 22.463], [3.806, 3.491, 23.946], [5.947, 10.486, 18.163], [8.962, 1.819, 19.759], [6.286, 5.247, 22.176], [6.617, 3.499, 23.991], [1.364, 6.993, 23.992], [4.982, 6.935, 20.327], [9.057, 3.497, 23.932], [0.962, 6.884, 18.626], [3.758, 5.241, 21.99], [6.113, 3.602, 18.422], [1.04, 1.746, 22.181], [6.618, 6.997, 23.99], [5.842, 0.136, 16.24], [0.981, 0.041, 17.325], [6.673, 1.584, 14.735], [7.537, 1.019, 18.725], [4.954, 1.836, 18.387], [0.195, 10.353, 14.804], [4.822, 5.381, 18.222], [5.581, 8.634, 14.069], [8.856, 3.908, 16.443], [10.049, 8.318, 18.116], [5.568, 0.487, 12.975], [2.57, 5.778, 13.378], [6.522, 5.016, 11.773], [4.691, 8.621, 18.305], [8.66, 7.812, 15.734], [1.296, 10.127, 12.049], [2.11, 3.548, 11.903], [9.333, 5.559, 15.345]]}, "structure_after_r2SCAN": {"cell_angstrom": [10.5, 10.5, 29.0], "elements": "O O Si O Si O Si O O O O Si O Si O O Si O O O O O O Si O O O O Si O O O Si Si Si O O Si O O Si O Si O O Si Si O O Si O Si Si O Si Si O O O O O O O O O O O Si O O Si Si O O Hf Hf O O O Hf Hf O O O O Hf Hf O Hf O Hf Hf O O O O O O O Hf Hf O O O O O O O O O Hf Hf O O O Hf Hf O O Hf O Hf O O O O Hf O Hf Hf O Hf Hf O O O O O Hf O Hf O O O Ba Tb O O O O Ba Tb O O Ba Ba O Ba Ba O O", "tags": "00001100111011010101000000110000100001011011001110101111010001100100101011122122111212212221211121221111211112211212122221222111222112221212122111111111111111111", "positions_angstrom": [[2.664, 7.051, 7.22], [5.564, 3.476, 7.691], [6.219, 0.589, 6.721], [2.446, 10.055, 8.631], [3.764, 3.01, 11.622], [7.889, 9.71, 10.092], [6.163, 3.412, 6.19], [1.375, 8.033, 5.187], [7.739, 8.324, 12.516], [7.674, 7.068, 10.104], [9.855, 7.888, 11.19], [8.824, 4.387, 7.008], [5.076, 6.946, 11.95], [8.901, 2.3, 11.691], [7.292, 1.156, 7.833], [0.884, 5.619, 10.824], [5.41, 6.345, 5.697], [3.998, 7.125, 9.575], [6.736, 7.254, 5.388], [0.13, 10.33, 9.807], [0.376, 8.959, 7.438], [8.032, 5.595, 7.688], [9.531, 3.603, 8.249], [0.558, 3.048, 8.271], [3.46, 4.846, 8.269], [6.916, 9.828, 5.986], [4.684, 3.479, 12.817], [8.356, 1.825, 10.221], [0.179, 8.973, 5.84], [4.008, 6.889, 5.003], [3.392, 2.081, 8.291], [5.607, 4.732, 5.373], [0.895, 3.993, 10.983], [7.649, 8.38, 6.178], [3.836, 6.4, 8.147], [9.908, 4.815, 5.868], [5.872, 1.86, 5.724], [8.247, 8.384, 11.028], [5.21, 6.528, 7.296], [1.407, 8.028, 9.61], [9.669, 0.898, 14.078], [7.77, 8.082, 7.789], [3.963, 7.737, 11.118], [9.91, 6.623, 8.902], [9.162, 8.438, 5.541], [3.307, 0.58, 7.669], [8.34, 6.854, 8.626], [9.78, 1.136, 12.42], [8.209, 10.764, 14.386], [0.934, 4.253, 5.762], [3.6, 1.387, 11.363], [4.21, 3.451, 8.555], [7.421, 0.7, 9.502], [5.885, 0.859, 10.064], [0.973, 9.432, 8.847], [4.956, 0.398, 11.318], [0.987, 2.714, 5.141], [4.443, 3.558, 10.195], [1.383, 4.032, 7.292], [1.86, 5.415, 5.129], [4.829, 0.07, 7.417], [1.218, 3.09, 9.703], [9.94, 3.586, 11.516], [2.594, 0.757, 6.214], [7.766, 3.491, 6.209], [7.706, 2.838, 12.599], [0.278, 0.039, 5.333], [2.464, 6.873, 5.6], [4.377, 9.386, 11.096], [0.528, 1.597, 7.522], [0.315, 7.026, 10.184], [1.073, 1.298, 5.992], [6.296, 7.378, 16.071], [2.566, 7.723, 11.923], [9.269, 5.471, 19.246], [2.993, 9.006, 22.971], [1.522, 9.009, 21.578], [2.87, 3.836, 19.648], [9.493, 9.017, 21.37], [2.995, 2.004, 22.971], [9.433, 8.911, 19.18], [10.309, 10.744, 19.572], [8.244, 7.215, 19.556], [1.847, 10.757, 23.392], [10.702, 3.806, 19.761], [2.994, 5.502, 22.969], [10.91, 3.755, 21.856], [2.862, 7.24, 19.567], [8.247, 5.507, 22.955], [4.292, 7.255, 23.341], [5.657, 7.256, 21.865], [3.957, 1.999, 19.196], [4.291, 10.755, 23.346], [8.152, 3.731, 19.248], [2.774, 5.604, 17.528], [3.688, 7.073, 14.838], [9.494, 2.006, 21.373], [7.977, 5.596, 17.605], [1.526, 5.505, 21.572], [5.655, 10.756, 21.868], [4.086, 5.485, 19.358], [7.203, 3.445, 15.994], [5.384, 10.697, 19.65], [2.732, 2.405, 17.56], [4.239, 9.01, 21.385], [7.813, 9.136, 17.965], [10.713, 7.257, 19.736], [5.412, 3.856, 19.717], [9.796, 2.366, 14.759], [6.769, 9.007, 21.572], [5.658, 3.755, 21.865], [1.56, 3.87, 18.147], [10.683, 5.474, 17.72], [6.771, 2.004, 21.579], [10.476, 2.679, 17.512], [10.912, 7.256, 21.854], [3.91, 9.054, 19.3], [9.544, 7.259, 23.323], [7.101, 10.754, 23.39], [8.246, 9.008, 22.957], [9.497, 5.508, 21.37], [6.811, 7.298, 18.106], [1.847, 3.756, 23.392], [9.542, 10.759, 23.334], [4.243, 2.003, 21.385], [2.882, 10.723, 19.124], [4.315, 7.117, 16.571], [2.806, 8.426, 17.292], [8.249, 2.005, 22.961], [10.909, 10.759, 21.858], [4.291, 3.752, 23.341], [6.367, 10.708, 17.677], [9.436, 2.088, 19.157], [6.771, 5.507, 21.571], [7.102, 3.76, 23.386], [1.849, 7.254, 23.386], [5.469, 7.157, 19.729], [9.542, 3.758, 23.326], [1.413, 7.163, 18.09], [4.243, 5.502, 21.385], [6.613, 3.811, 17.87], [1.525, 2.007, 21.576], [7.103, 7.258, 23.385], [5.879, 0.328, 15.819], [1.433, 0.324, 16.798], [6.666, 1.828, 14.36], [7.981, 1.329, 18.12], [5.42, 2.116, 17.836], [0.289, 10.227, 14.422], [5.343, 5.525, 17.689], [5.609, 8.743, 13.839], [9.376, 4.183, 15.885], [10.532, 8.57, 17.528], [5.633, 0.565, 12.747], [2.003, 5.837, 13.56], [6.479, 4.978, 11.578], [5.216, 8.809, 17.785], [9.079, 8.201, 14.965], [1.425, 10.069, 11.888], [2.212, 3.626, 11.894], [10.128, 5.826, 14.786]]}, "notes_on_the_results": {"known_limit": "Where our DFT code holds a lanthanide's 4f shell in the core, it uses pslibrary's PAW files with an added f projector. That projector was set by agreement with VASP, so a repeat in VASP isn't wholly independent. "}, "run_times": ["melt and quench of 2 cells with the learned potential PET-MAD, 64 runs (161 atoms): 2,252 to 5,806 s each on 4 vCPUs (AMD EPYC, Intel Xeon).", "r²SCAN relaxation in our DFT code, 127 runs (161 atoms): 147 to 1,047 s each on 16 vCPUs (AMD EPYC, Intel Xeon).", "HSE06 single point in our DFT code, 4 runs (161 atoms): 501 to 868 s each on 16 vCPUs (AMD EPYC, Intel Xeon)."]}